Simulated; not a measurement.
{"formula": "NaBa3TaO6", "space_group": "R-3c", "property": "point defect", "of": {"defect": "Na on Ta's site"}, "method": {"name": "r²SCAN supercell at one k-point, searched from several starting structures in PBEsol, relaxed in VASP, given its energies by single points in our DFT code, corrected for its size, and set against HSE06's band edges", "program": "VASP 6.6.1 for the supercells' structures, with our DFT code for their energies, our DFT code for the band edges and the permittivity, and pydefect 0.10.1 for the correction", "known_error": "This sort of defect wasn't checked systematically, but donors' levels deeper than 0.1 eV were 0.4 eV from measured ones on average, and anion vacancies' 0.6 eV, and localised holes were up to 0.8 eV too deep; formation energies were 0.5 eV off for Schottky and Frenkel pairs, nearly all in halides, and a like calculation of neutral oxygen vacancies was 0.8 eV off. All those tests but the oxygen vacancies' had VASP's energies for the supercells, and not our DFT code's. The cells weren't relaxed again in our DFT code, which would usually change the energies only slightly. A capture's relaxation and emission peak are more sensitive to that."}, "notes": ["Charges from +2 to −4 were calculated, in a supercell of 66 atoms whose images lie 10.3 Å apart. There, at one mean-value k-point, away from Γ, VASP relaxed 31 defect structures with PBEsol, and then, with r²SCAN, the best at each charge that the defect held. A relaxation stops, often at its first step in the second functional, once it is predicted to gain under 4 meV more in the first or 8 meV in the second, and that gain is counted. One that runs out of steps may have up to 50 meV left. The size correction (after Kumagai and Oba) uses a static permittivity of 15 to 22 by axis.", "The remaining notes are on the crystal's structure and ground state.", "In a wide-gap oxide of Ti, V, Nb, Ta, Mo or W, the gap in r²SCAN is typically 0 to 15% below the measured edge of absorption, by our tests."], "caution": "Some of these results are doubtful; see the notes after them.", "structure": {"cell": {"a": 10.296, "c": 11.936}, "sites": [["Na", "6a", 0, 0, 0.25], ["Ba", "18e", 0.3513, 0, 0.25], ["Ta", "6b", 0, 0, 0], ["O", "36f", 0.0202, 0.1683, 0.4021]], "relaxed_in": "r²SCAN", "starting_structure": "a calculated one from the Materials Project"}, "values": {"host_band_gap_eV": 4.92, "stable_charges": null, "transition_levels": [{"charges": "0/-1", "above_valence_band_eV": null, "below_conduction_band_eV": null}, {"charges": "-1/-2", "above_valence_band_eV": 1.53, "below_conduction_band_eV": 3.39}, {"charges": "-2/-3", "above_valence_band_eV": null, "below_conduction_band_eV": null}, {"charges": "-3/-4", "above_valence_band_eV": 2.09, "below_conduction_band_eV": 2.83, "kind": "hole localised at the defect"}], "formation_energy_with_fermi_level_at_valence_band_top_eV": {"0": null, "-1": null, "-2": 6.03, "-3": 7.88, "-4": 9.98}, "formation_energy_with_fermi_level_in_mid_gap_eV": 0.13, "growth_for_these_energies": {"favours_the_defect": "most", "chemical_potentials_from_elements_at_0_K_eV": {"Na": -1.48, "Ta": -11.5}, "in_equilibrium_with": ["O₂ gas at 1000 K and 1 bar", "solid BaO from the Materials Project", "solid Na₂O from the Materials Project"]}, "opposite_growth": {"chemical_potentials_from_elements_at_0_K_eV": {"Na": -0.44, "Ta": 0.0}, "in_equilibrium_with": ["elemental Ta", "solid BaO from the Materials Project", "solid Ba₄Ta₂O₉ from the Materials Project"], "adds_to_formation_energy_eV": 10.46}, "unpaired_electrons": {"0": 4, "-1": null, "-2": 0, "-3": 1, "-4": 0}, "capture_of_a_carrier": {"charge_before": -3, "captures": "electron", "zero_phonon_line_eV": 2.83, "relaxation_energy_eV": 0.69, "mean_phonon_energy_meV": 42, "huang_rhys_factor": 16.2, "classical_barrier_to_nonradiative_capture_eV": 1.66, "emission_peak_if_radiative_eV": 2.14, "emission_width_at_300_K_eV": 0.49}}, "ground_state": {"method": "r²SCAN", "program": "our DFT code", "energy_above_hull_meV_per_atom": 0, "magnetic_order": "none"}, "notes_on_the_results": {"notes": ["Aligned by the mean electrostatic potential, HSE06's valence-band top lies 0.72 eV below r²SCAN's, and its conduction-band bottom 0.35 eV above r²SCAN's, whose gap is 3.85 eV with the supercell's settings. These values leave out spin–orbit coupling, which hardly changes the ground state's gap. Unless it is said below, a deep level stays put while those edges move, so its depth changes by that edge's shift.", "The formation energies and levels are from single points in our DFT code with r²SCAN, at the same k-point, on the structures that VASP relaxed: the perfect cell's and the defect's at charges of +1, 0, −1, −2, −3 and −4, and also as the trapped hole distorts it. The elements' energies are our DFT code's too, as the chemical potentials are. The structures, the spins, the orbitals that decide which states count and the relaxation that follows a capture are VASP's. So are r²SCAN's own gap and band edges above, and the energy by which the perfect crystal traps a carrier, which therefore compares only roughly with the energies here. Any other structure's energy is VASP's, plus the two codes' difference at the nearest of those charges.", "The level (−2/−3) isn't settled, since if the localised hole comes out too deep, it comes out too near the valence band. The crossing (−2/−4) doesn't depend on that, and lies 1.98 eV above the valence-band top. At the level (−3/−4) the hole is localised on a single O (one with 4 Ba and 2 Na neighbours). Its energy is taken from the orbital that it empties, in the distorted cell with that orbital filled, since r²SCAN would spread it out, and moves with the valence-band top from r²SCAN to HSE06.", "At a charge of −4, it has 6 O at 2.37 Å and 2 Na at 2.78 Å, where Ta had 6 O at 2.01 Å. At a charge of −2, it has 6 O at 2.26 to 2.41 Å and 1 Na at 2.75 Å, where Ta had 6 O at 2.01 Å, and 2 O atoms have moved 0.9 to 1.0 Å off their sites, and two O have formed a bond of 1.53 Å. At a charge of −1, with one unpaired electron and 66% of the atoms' spin on two O, it has 6 O at 2.24 to 2.37 Å, where Ta had 6 O at 2.01 Å, and 2 O atoms have moved 0.9 to 1.0 Å off their sites, and two O have formed a bond of 1.51 Å. At a charge of 0, with four unpaired electrons and 86% of the atoms' spin on six O, it has 6 O at 2.24 Å, where Ta had 6 O at 2.01 Å. At a charge of −3 the defect has the localised hole. 68% of its orbital is on one O, with 12% on another O and 8% on one Ba nearby. The first O's 2 bonds to Na, of 2.36 to 2.39 Å, shorten by 0.04 Å, and its 4 bonds to Ba, of 2.46 to 2.97 Å, lengthen by between 0.01 and 0.20 Å.", "At a charge of −3 the defect can capture an electron from the conduction-band bottom, which frees 2.83 eV. The atoms then move, by 2.5 amu^½ Å in mass-weighted distance, and give 0.69 eV to phonons, so the emission peaks at 2.14 eV. Of that relaxation, 0.23 eV is the correction for the cell's size, mostly for the ions' polarisation beyond it. The motion and its forces are only those within the cell. By the forces that set off that motion, the phonons' mean energy is 42 meV, and so the Huang–Rhys factor is 16. That makes the band 0.40 eV wide at half its height in the cold, and 0.49 eV at 300 K. The two states' parabolas cross 1.7 eV up, which is the classical barrier to capture without light. Any error in HSE06's gap passes into these energies. Stiff modes rule the phonons' mean energy, so the Huang–Rhys factor is a lower bound. In our tests in GaN, this method's emission peaks were 0.15 to 0.9 eV too low.", "At a charge of +1, r²SCAN's own state would be stable. It is left out, since this method can't put a further hole's energy on the same footing as the trapped first one's, so the defect may well turn positive.", "This method gives each carrier all of its band edge's move from r²SCAN to HSE06, or none of it, though a carrier may really take a part. Carriers that several atoms near the defect share are given none, which may leave the calculated state too low at a charge of 0 and −1. So the energy at a charge of 0 turns on that, and isn't settled. That leaves the list of stable charges and the level (0/−1) unsettled.", "These further numbers aren't settled. A state at a charge of +1 isn't counted, since this method can't put a further, loosely held hole on the same footing as the trapped first one. With the Fermi level at (0/−1), the uncounted state at a charge of +1 lies 0.50 eV below the two that cross there. That leaves the same results unsettled.", "By this method a hole also traps itself in the perfect crystal, by 0.68 eV, so no more than the rest of its depth binds it to the defect.", "These numbers aren't settled, and are only for information. With the Fermi level at the valence-band top, the formation energy came out at 3.61 eV at a charge of 0.", "O₂ is taken as no richer than at 1000 K and 1 bar, and all else is at 0 K. With the Fermi level near enough to the conduction-band bottom its energy is below zero, so it would form until it had pushed the Fermi level back.", "The size correction reaches 2.1 eV, so the energy at a charge of −4 is less sure. The charge −3 is stable by only 0.12 eV, which is within this method's error, so it may not be stable at all. Each charge's spin was chosen at a k-point that splits degenerate levels, and in PBEsol unless another came close there, so a higher one may be the true one. This Na has no valence electron left to give once the defect's charge is −4, so at −2 the further holes are on the host's atoms. Only the nearest neighbours are listed, so longer bonds may be left out. In such a compound of Ta, HSE06's gap may be too wide as well as too narrow, and the levels' depths err with it. The edges' error also passes into the formation energies of charged states, and of those with a shallow or localised carrier.", "At some charges this defect may be lower with a carrier that traps itself beside it, since such a trap wasn't sought at every charge. So the values that this is likeliest to change aren't given, and the others are for the structures that were found."]}, "run_times": {"this_property": ["Our DFT code, r²SCAN single point (22 atoms, 32 k-points): 14 s on 4 vCPUs (Intel Xeon).", "Our DFT code, HSE06 single point with band energies (22 atoms, 3×3×3 k-mesh, bands at 1 k-point): 92 s on 16 vCPUs (Intel Xeon).", "Our DFT code, r²SCAN single point with band energies (22 atoms, 54 k-points, bands at 4 k-points): 16 s on 4 vCPUs (Intel Xeon).", "Our DFT code, r²SCAN DFPT Γ-point phonons, permittivity and Born charges with their ground state (22 atoms, 32 k-points, further k-points of its own for the field's response): 48 s on 16 vCPUs (AMD EPYC).", "pydefect, finite-size charge corrections, 39 runs: 2 to 5 s each on 4 vCPUs, summing to 1.7 min.", "Our DFT code, r²SCAN single point, 8 runs (66 atoms, 1 k-point): from 11 s to 2.1 min (spin-polarised, charged cell) on 4 vCPUs, summing to 9.0 min.", "Our DFT code, r²SCAN single point with band energies (22 atoms, 54 k-points, bands at 13 k-points): 40 s on 4 vCPUs (Intel Xeon).", "Its runs, timed or not, include those on the perfect crystal, and any on an element, but not those behind its hull of competing phases."]}}